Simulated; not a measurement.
{"formula": "YAlO3", "space_group": "Pmc2_1", "property": "effective masses", "method": {"name": "r²SCAN without spin–orbit coupling or phonons, as the bare bands' conductivity masses, averaged over each edge's carriers at 300 K", "program": "The DFT code and BoltzTraP2 26.3.1", "known_error": "In our tests against HSE06 with spin–orbit coupling, r²SCAN's mean masses were 8% off for the electrons of 12 semiconductors and 13% off for the holes of nine, which were mostly too light."}, "notes": ["A carrier's mass is the harmonic mean over directions.", "The distance to the next band is the least at one k-point, among the states within 0.1 eV of the edge.", "Coordinates of k are in the reciprocal axes of the conventional cell.", "The remaining notes are on the crystal's structure and ground state.", "The gap in r²SCAN is typically 20 to 30% too narrow, by our tests."], "caution": "Some of these results are doubtful; see the notes after them.", "structure": {"cell": {"a": 3.47, "b": 5.696, "c": 5.535}, "sites": [["Y", "2a", 0, 0.1615, 0], ["Al", "2b", 0.5, 0.3126, 0.4565], ["O", "2a", 0, 0.2378, 0.4056], ["O", "2b", 0.5, 0.0852, 0.7089], ["O", "2b", 0.5, 0.4131, 0.1129]], "relaxed_in": "r²SCAN", "starting_structure": "a calculated one from the Alexandria database"}, "values": {"electron_mass_mₑ": 1.0, "electron_masses_by_direction_mₑ": {"along c": 0.62, "along a": 0.9, "along b": 5.2}, "electron_density_of_states_mass_mₑ": 1.4, "effective_density_of_conduction_states_at_300_K_per_cm3": 4e+19, "conduction_bottom_at": "zone-boundary point k = (0, 0.5, 0)", "distance_to_the_next_conduction_band_eV": 0.34, "hole_mass_mₑ": 1.6, "hole_masses_by_direction_mₑ": {"along c": 0.99, "along a": 2.3, "along b": 2.4}, "hole_density_of_states_mass_mₑ": 3.9, "effective_density_of_valence_states_at_300_K_per_cm3": 2e+20, "valence_top_at": "zone-boundary point k = (0.5, 0.5, 0.5)", "distance_to_the_next_valence_band_eV": 0.0}, "ground_state": {"method": "r²SCAN", "program": "dft", "energy_above_hull_meV_per_atom": 79, "magnetic_order": "none"}, "notes_on_the_results": {"notes": ["Two bands meet at the valence top, to within 5 meV.", "HSE06 puts the valence top at Γ, so the holes' masses may differ from these.", "The remaining notes are on the crystal's structure and ground state.", "The crystal lies 79 meV per atom above another structure of this formula, one from the Materials Project in space group Pnma."]}, "run_times": {"this_property": ["r²SCAN single point with band energies, 3 runs (10 atoms, 90 k-points): from 6 s (bands at 1 k-point) to 9 s (bands at 38 k-points) on 4 vCPUs (AMD EPYC), summing to 23 s.", "r²SCAN single point with band energies, 4 runs (10 atoms, 90 k-points): from 7 s (bands at 278 k-points) to 9 s (bands at 320 k-points) on 16 vCPUs (AMD EPYC), summing to 32 s.", "BoltzTraP2, band interpolation and Boltzmann transport (10 atoms, 5 bands, 635 irreducible k-points): 34 s on 4 vCPUs (AMD EPYC).", "Together these used 12 vCPU-minutes."]}}